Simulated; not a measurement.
{"formula": "TiTaPt2", "space_group": "P4/mmm", "property": "a calculation that gave no result", "of": {"calculation": "magnetocrystalline anisotropy", "settings": {"functional": "r2SCAN", "self-consistent": false}}, "method": {"name": "magnetocrystalline anisotropy, for the crystal as relaxed in r²SCAN", "program": "dft"}, "notes": ["The remaining notes are on the crystal's structure and ground state.", "r²SCAN can give a metal moments that are too large, or that the real one lacks, and can choose the wrong order."], "caution": "The crystal's structure or ground state is in some doubt; see the notes after the results.", "structure": {"cell": {"a": 2.807, "c": 8}, "sites": [["Ti", "1a", 0, 0, 0], ["Ta", "1b", 0, 0, 0.5], ["Pt", "2h", 0.5, 0.5, 0.2457]], "relaxed_in": "r²SCAN", "starting_structure": "a calculated one from the Alexandria database"}, "ground_state": {"method": "r²SCAN", "program": "dft", "energy_above_hull_meV_per_atom": 12, "magnetic_order": "ferromagnetic", "kind_of_order_is_decided_in_this_method": false}, "notes_on_the_results": {"notes": ["The anisotropy is not settled, since the spins' response to spin–orbit coupling could not be solved.", "The remaining notes are on the crystal's structure and ground state.", "The magnetic order is undecided, since the lowest states are too close to rank with confidence."]}, "run_times": {"this_calculation": ["r²SCAN single point with force-theorem magnetic anisotropy, stopped by an error (4 atoms, 845 k-points, spin-polarised): 22 s on 16 vCPUs (Intel Xeon)."]}}